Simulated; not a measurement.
{"formula": "Zr2Ti3S2", "space_group": "C2/m", "property": "orbital make-up of the electronic states", "method": {"name": "r²SCAN, with Löwdin's projections of the states", "program": "our DFT code", "known_error": "In our tests on 61 crystals, our DFT code and VASP agreed within 0.05 eV on a centre and 1 point on a share nine times in ten, but another choice of orbitals often changes a share by 10 to 60% of itself, and typically moves a centre by 0.1 eV, or by 0.3 for an early metal's d and 0.7 for a metal's p."}, "notes": ["Our DFT code projects the states on free atoms' orbitals, made orthogonal by Löwdin's method, and our own script averages over energy, so counts and shares are approximate.", "A shell's centre is the mean energy of the middle 80% of its filled states, over all its element's atoms, and its marks are the means around their 10% and 90% points. Its count includes its share of the bonds, so a formally empty shell has one too.", "Energies are from the Fermi level, and states are counted down to −17 eV. A shell may have gaps between its marks, so its centre is a mean and needn't be a level. Weight in a distant band can pull a mark far out, and the centre too.", "Densities of states are of both spins, and are converged to about 5%, except beside narrow peaks and in dips. Those at the Fermi level are averaged over about 0.1 eV, so beside a steep edge they take in its tail.", "The rest of the states lies in shells that aren't named, such as most elements' outer s, or in no orbital, as between the atoms. Most metals' empty p shells aren't projected on, so their neighbours' counts and shares take in part of that weight."], "values": {"filled_shells": {"Zr 4d": {"electrons_per_atom": 3.3, "centre_eV": -1.81, "lower_mark_eV": -6.5, "upper_mark_eV": -0.4}, "Ti 3d": {"electrons_per_atom": 3.1, "centre_eV": -1.59, "lower_mark_eV": -6.1, "upper_mark_eV": -0.3}, "S 3p": {"electrons_per_atom": 4.5, "centre_eV": -6.2, "lower_mark_eV": -7.3, "upper_mark_eV": -4.8}}, "states_at_the_fermi_level_per_eV_per_atom": 0.55, "mean_states_per_eV_per_atom_in_ranges_from_the_fermi_level": {"−1.5 to 0 eV": 0.98, "−0.3 to 0 eV": 0.68, "0 to 0.3 eV": 0.49, "0 to 1.5 eV": 0.7}, "shares_at_the_fermi_level_percent": {"Ti 3d": 67, "Zr 4d": 24, "S 3p": 2, "the rest": 8}, "states_at_the_fermi_level_per_eV_per_atom_of_its_element": {"Zr 4d": 0.46, "Ti 3d": 0.86, "S 3p": 0.035}}, "structure": {"cell": {"a": 9.779, "b": 3.515, "c": 7.286, "beta": 113.43}, "sites": [["Zr", "4i", 0.3646, 0, 0.2044], ["Ti", "2a", 0, 0, 0], ["Ti", "4i", 0.1278, 0, 0.4433], ["S", "4i", 0.3426, 0, 0.777]], "relaxed_in": "r²SCAN", "starting_structure": "a calculated one from the Alexandria database"}, "ground_state": {"method": "r²SCAN", "program": "our DFT code", "energy_above_hull_meV_per_atom": 67, "magnetic_order": "none"}, "notes_on_the_results": {"notes": ["Within 1.5 eV of the Fermi level the density of states, per eV and atom and averaged over about 0.1 eV, is highest (1.33) at −1.10 eV. It stays above half of that from −2.12 to −0.12 eV, which reaches beyond those 1.5 eV. Within 1.5 eV of the Fermi level it is lowest (0.47) at +0.10 eV."]}, "run_times": {"this_property": ["Our DFT code, r²SCAN single point with density of states (7 atoms, 11×11×11 k-mesh, 21×21×21 k-mesh for the density of states): 1.9 min on 16 vCPUs (Intel Xeon)."]}}